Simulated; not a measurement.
{"formula": "Ti6Mn5Ir", "space_group": "Immm", "property": "orbital make-up of the electronic states", "method": {"name": "r²SCAN, with Löwdin's projections of the states", "program": "our DFT code", "known_error": "In our tests on 61 crystals, our DFT code and VASP agreed within 0.05 eV on a centre and 1 point on a share nine times in ten, but another choice of orbitals often changes a share by 10 to 60% of itself, and typically moves a centre by 0.1 eV, or by 0.3 for an early metal's d and 0.7 for a metal's p."}, "notes": ["Our DFT code projects the states on free atoms' orbitals, made orthogonal by Löwdin's method, and our own script averages over energy, so counts and shares are approximate.", "A shell's centre is the mean energy of the middle 80% of its filled states, over all its element's atoms, and its marks are the means around their 10% and 90% points. Its count includes its share of the bonds, so a formally empty shell has one too.", "Energies are from the Fermi level, and states are counted down to −12 eV, or −17 for Ti 3d. A shell may have gaps between its marks, so its centre is a mean and needn't be a level. Weight in a distant band can pull a mark far out, and the centre too.", "Densities of states are of both spins, and are converged to about 5%, except beside narrow peaks and in dips. Those at the Fermi level are averaged over about 0.1 eV, so beside a steep edge they take in its tail.", "The rest of the states lies in shells that aren't named, such as most elements' outer s, or in no orbital, as between the atoms. Most metals' empty p shells aren't projected on, so their neighbours' counts and shares take in part of that weight.", "These states are calculated without spin–orbit coupling, which would split Ir 5d.", "The remaining notes are on the crystal's structure and ground state.", "r²SCAN can give a metal moments that are too large, or that the real one lacks, and can choose the wrong order."], "structure": {"cell": {"a": 4.27, "b": 6.042, "c": 12.769}, "sites": [["Ti", "4g", 0, 0.2438, 0], ["Ti", "8l", 0, 0.2531, 0.3312], ["Mn", "2b", 0, 0.5, 0.5], ["Mn", "4i", 0, 0, 0.1665], ["Mn", "4j", 0.5, 0, 0.3316], ["Ir", "2c", 0.5, 0.5, 0]], "relaxed_in": "r²SCAN", "starting_structure": "a calculated one from the Alexandria database"}, "values": {"filled_shells": {"Ti 3d": {"electrons_per_atom": 2.9, "centre_eV": -1.9, "lower_mark_eV": -3.9, "upper_mark_eV": -0.5}, "Mn 3d": {"electrons_per_atom": 5.9, "centre_eV": -1.77, "lower_mark_eV": -3.1, "upper_mark_eV": -0.5}, "Ir 5d": {"electrons_per_atom": 8.0, "centre_eV": -3.7, "lower_mark_eV": -4.5, "upper_mark_eV": -1.9}}, "states_at_the_fermi_level_per_eV_per_atom": 0.65, "mean_states_per_eV_per_atom_in_ranges_from_the_fermi_level": {"−1.5 to 0 eV": 1.21, "−0.3 to 0 eV": 0.8, "0 to 0.3 eV": 0.59, "0 to 1.5 eV": 0.74}, "shares_at_the_fermi_level_percent": {"Mn 3d": 51, "Ti 3d": 31, "Ir 5d": 2, "the rest": 16}, "states_at_the_fermi_level_per_eV_per_atom_of_its_element": {"Ti 3d": 0.41, "Mn 3d": 0.8, "Ir 5d": 0.14}}, "ground_state": {"method": "r²SCAN", "program": "our DFT code", "energy_above_hull_meV_per_atom": 0, "magnetic_order": "ferrimagnetic"}, "notes_on_the_results": {"notes": ["Within 1.5 eV of the Fermi level the density of states, per eV and atom and averaged over about 0.1 eV, is highest (1.76) at the lower end of that range. Within 1.5 eV of the Fermi level it is lowest (0.46) at +0.45 eV."]}, "run_times": {"this_property": ["Our DFT code, r²SCAN single point with density of states (12 atoms, 9×9×9 k-mesh, 16×16×16 k-mesh for the density of states, spin-polarised): 4.0 min on 16 vCPUs (Intel Xeon)."]}}